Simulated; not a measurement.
{"formula": "BaRhIn3Sn", "space_group": "Pmma", "property": "relaxed structure and formation energy", "method": {"name": "r²SCAN", "program": "dft", "known_error": "On alloys and other crystals with few anions or none in our tests, it missed measured formation enthalpies by 0.05 eV per atom and volumes by 1.5% on average. Its competing phases and elements may have used any of our builds. Put on one zero, their energies agreed within 0.13 meV per atom in nine of ten, but about one magnetic run in fifty ended in another state."}, "notes": ["A learned potential took the relaxation's first steps, and DFT finished it. No distortion of lower symmetry was looked for, except any that an order of spins or orbitals brings, so the crystal may be unstable against one.", "The values with spin–orbit coupling rest on a further run, with no atom moved. All the others leave it out.", "The hull is built from a list of measured and predicted phases of these elements, in the same method. Most of those were relaxed by a learned potential and then loosely by DFT, which in a few left the potential's cell as it was.", "In our tests the cohesive energies of 22 transition metals missed by 0.4 eV per atom on average, and a compound carries its elements' errors in proportion.", "The states at the Fermi level are averaged over about 0.1 eV.", "A label such as In1 counts that element's sites, in the structure's order.", "The formation energy is relative to bcc Ba, fcc Rh, tetragonal In and grey Sn.", "Our list of phases has no other structure of this formula, so none was compared.", "r²SCAN puts grey tin, the reference for Sn, about 0.1 eV per atom too far below white tin, the metal (against the real difference in Mehl et al., arXiv:2010.07168). So a metal's formation energy can be about 0.1 eV too high for each Sn atom, as our fit to measured intermetallics also finds, with a wide scatter. That changes its energy above the hull only where elemental Sn is a competing phase."], "structure": {"cell": {"a": 8.753, "b": 4.44, "c": 8.043}, "sites": [["Ba", "2e", 0.25, 0, 0.3963], ["Rh", "2e", 0.25, 0, 0.8301], ["In", "2a", 0, 0, 0], ["In", "4j", 0.0725, 0.5, 0.708], ["Sn", "2f", 0.25, 0.5, 0.0574]], "relaxed_in": "r²SCAN", "before_relaxation": {"source": "a calculated one, made by putting other elements into a structure from the Materials Project or the Crystallography Open Database and relaxing it with the learned potential PET-OMat", "space_group": "Pmma", "cell": {"a": 8.888, "b": 4.487, "c": 8.017}, "sites": [["Ba", "2e", 0.25, 0, 0.3901], ["Rh", "2e", 0.25, 0, 0.8285], ["In", "2a", 0, 0, 0], ["In", "4j", 0.0734, 0.5, 0.7001], ["Sn", "2f", 0.25, 0.5, 0.0561]]}}, "values": {"formation_energy_eV_per_atom": -0.52, "energy_above_hull_meV_per_atom": 56, "cohesive_energy_eV_per_atom": 3.51, "band_gap_eV": 0.0, "states_at_fermi_level_per_eV_per_atom": 0.31, "unenhanced_sommerfeld_coefficient_mJ_per_K2_per_mol_of_atoms": 0.73, "density_g_per_cm3": 7.47, "volume_Å3_per_atom": 26.05, "magnetic_order": "none", "formation_energy_with_spin_orbit_eV_per_atom": -0.521, "band_gap_with_spin_orbit_eV": 0.0, "states_at_fermi_level_with_spin_orbit_per_eV_per_atom": 0.31, "dimensions_of_bonding": 3, "is_polar": false, "nearest_neighbours_Å": {"Rh–In": 2.58, "Rh–Sn": 2.88, "Ba–Rh": 3.49}, "neighbours": {"Ba": "1 Rh at 3.49 Å, 2 Sn at 3.52 Å and 10 In (8 at 3.69 and 2 at 3.87 Å)", "Rh": "6 In (2 at 2.58 and 4 at 2.88 Å), 2 Sn at 2.88 Å and 1 Ba at 3.49 Å", "In1": "2 Rh at 2.58 Å (180° apart), 4 Sn at 3.15 Å, 4 In at 3.29 Å and 2 Ba at 3.87 Å", "In2": "2 Rh at 2.88 Å, 4 In (1 at 3.11, 2 at 3.29 and 1 at 3.58 Å), 2 Sn at 3.21 and 3.39 Å and 4 Ba at 3.69 Å", "Sn": "2 Rh at 2.88 Å, 8 In (4 at 3.15, 2 at 3.21 and 2 at 3.39 Å) and 2 Ba at 3.52 Å [distorted cuboctahedron]"}, "lowest_mixture_of_other_formulas": [{"formula": "Ba2Rh4In13", "space_group": "Cmc2_1", "share_of_atoms": 0.429, "formation_energy_eV_per_atom": -0.516, "structure_is_by_analogy": true}, {"formula": "BaInSn", "space_group": "P6_3/mmc", "share_of_atoms": 0.364, "formation_energy_eV_per_atom": -0.702, "structure_is_from": "OQMD"}, {"formula": "Rh3In3Sn4", "space_group": "Im-3m", "share_of_atoms": 0.113, "formation_energy_eV_per_atom": -0.452, "structure_is_from": "our own calculations"}, {"formula": "Rh5In6", "space_group": "P-3m1", "share_of_atoms": 0.093, "formation_energy_eV_per_atom": -0.512, "structure_is_from": "our own calculations"}], "energy_above_that_mixture_meV_per_atom": 56}, "notes_on_the_results": {"notes": ["No lower state came from starting with parallel or opposed spins."]}, "run_times": {"relaxation_and_ground_state": ["The learned potential PET-MAD, first guess at the structure, which DFT may not use (12 atoms): 10 s on 4 vCPUs (AMD EPYC).", "r²SCAN single point, 7 runs (12 atoms): from 12 s (108 k-points, light settings) to 35 s (108 k-points, spin-polarised, light settings) on 4 vCPUs (AMD EPYC), summing to 2.4 min.", "r²SCAN single point, 5 runs: from 8 s (12 atoms, 300 k-points) to 18 s (24 atoms, 64 k-points, spin-polarised, light settings) on 16 vCPUs (AMD EPYC), summing to 68 s.", "r²SCAN relaxation (12 atoms, 144 k-points, 5 steps): 15 s on 16 vCPUs (AMD EPYC).", "r²SCAN single point with band energies (12 atoms, 160 k-points, bands at 156 k-points): 18 s on 16 vCPUs (AMD EPYC).", "r²SCAN single point with density of states (12 atoms, 72 k-points, 576-point k-mesh for the density of states): 18 s on 16 vCPUs (AMD EPYC).", "r²SCAN+SOC single point with density of states (12 atoms, 72 k-points, 576-point k-mesh for the density of states): 46 s on 16 vCPUs (AMD EPYC).", "Together these used 54 vCPU-minutes."]}}